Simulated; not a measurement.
{"formula": "SrLa5Te6", "space_group": "C2/m", "property": "Bader charges", "method": {"name": "r²SCAN+rVV10, with Bader's analysis of the density", "program": "our DFT code", "known_error": "In our tests on over 100 crystals, our DFT code's and VASP's mean charges of an element differed by 0.01 e in the median, and by about 0.3 e at most, in perchlorates, where our DFT code's match a calculation with all the electrons."}, "notes": ["A Bader charge is not an oxidation state: in a salt it's usually smaller, and in an alloy it also counts how the atoms share the space.", "Our own script averages the atoms' charges, and gives any maximum of the density on a bond between two like atoms of a non-metal or metalloid to those atoms.", "Electrons between the atoms, as in an electride, count as an atom's unless the density has a maximum there.", "The values leave out spin–orbit coupling."], "values": {"mean_charges_e": {"Sr": 1.4, "La": 1.51, "Te": -1.49}, "mean_basin_volumes_Å3": {"Sr": 19.7, "La": 25.0, "Te": 44.1}}, "structure": {"cell": {"a": 7.948, "b": 13.724, "c": 7.951, "beta": 109.33}, "sites": [["Sr", "2a", 0, 0, 0], ["La", "2d", 0, 0.5, 0.5], ["La", "4g", 0, 0.3336, 0], ["La", "4h", 0, 0.1649, 0.5], ["Te", "4i", 0.2507, 0, 0.7513], ["Te", "8j", 0.2494, 0.3332, 0.7488]], "relaxed_in": "r²SCAN+rVV10", "starting_structure": "a calculated one from the Alexandria database"}, "ground_state": {"method": "r²SCAN+rVV10", "program": "our DFT code", "energy_above_hull_meV_per_atom": 19, "magnetic_order": "none"}, "run_times": {"this_property": ["Our DFT code, r²SCAN+rVV10 single point with Bader charges (12 atoms, 240 k-points): 33 s on 16 vCPUs (AMD EPYC)."]}}